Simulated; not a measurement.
{"material": "amorphous LaAlO₃", "defect": "P in place of O", "method": "These results are calculated by density functional theory, in the hybrid HSE06 unless a key names another functional. The film is modelled by 6 periodic cells, with no surface, which were chosen from 8 for a low energy and a wide gap. First the learned potential PET-MAD-S 1.6 quenched them from the melt at about 60 K/ps, with springs to keep hot anions from pairing. r²SCAN then aged each by keeping whichever of over 100 local disturbances lowered it, and r²SCAN+rVV10 relaxed it to zero stress. Plain r²SCAN then relaxed its atoms once more. Each site is a random O atom of a cell. The film only relaxes about the defect, and isn't melted or annealed with it, so an impurity that was there during growth may be bonded otherwise. Our plane-wave PAW DFT code relaxed each charge at fixed volume and spin, first in r²SCAN (500 eV) from distorted starts and from the neighbouring charges' structures, and then in HSE06 (450 eV) from the best of those, at the k-point (¼, ¼, ¼), with Γ too for the band edges. Spin–orbit coupling and zero-point motion are left out. Charged cells have Kumagai and Oba's correction, and vertical levels that of Gake et al., both in our own code, with the film's dielectric constants from perturbation theory in r²SCAN, at Γ in one to three of its cells.", "known_error": "In our tests, mostly on vacancies, H and main-group guests in oxides and nitrides, a site's thermodynamic level in HSE06 moved by 0.05 eV in VASP at the same structures (root mean square), by 0.2 in a cell four times as large, and by 0.2 with 60% more starts, which moved a mean of six sites by 0.1. Most hardly moved, and a few by 1 eV or more. Those starts moved HSE06's vertical levels by 0.4 eV, and formation energies in both HSE06 and r²SCAN by 0.2, apart from two sites in Si₃N₄. Where we compared them, HSE06's gaps of such cells lay from about 1.5 eV under measured ones (SiO₂ and AlN) to about 1 over (Nb₂O₅), so whether a level near an edge is in a real film's gap isn't settled.", "check_against_measurements": "In HSE06, eleven vertical levels in amorphous oxides were 0.9 eV from measured absorption, photoemission and detrapping energies (root mean square), which misses our bar of 0.6, though an absorption also has the attraction that these leave out. The error in a change was 1.2 eV, against 2.1 for predicting none. HSE06's thermodynamic levels in two silicate glasses failed against redox potentials in melts: under 80% of pairs were in order, and changes were worse than predicting none. A melt compensates each charge and these cells don't, and the errors follow the defect's charge, by about 1 eV for each unit.", "definitions": "A level is the Fermi level at which two relaxed charges are equal in energy, whatever barrier lies between them. A vertical level keeps the atoms of its first charge, and has no attraction between electron and hole. Each method's edges are its own highest filled and lowest empty levels of the same cell with nothing added. They can be tail states, and they and the film's own traps can lie on the miscoordinated atoms that a fast quench leaves. U is the level at which a charge gains an electron less that at which it loses one. It is given only at sites where every carrier is on or beside the defect, so its mean needn't be the difference of the mean levels. A carrier counts as spread if under about half of it lies in a sphere of 15 atoms' volume. So small a cell can't hold a shallow, hydrogen-like state. A state with no unpaired electron is spin-restricted. Each method has its own state of each charge, which is the lowest that it found, except that one with a spread carrier has to be 0.7 eV lower to count, and one with a carrier trapped elsewhere 0.5 eV. Charges that weren't tried can be lower, as the film itself can trap further carriers. A bond is any contact within 0.45 Å of the covalent radii's sum that no third atom bridges at over 80°. Formation energies have the Fermi level at the method's own valence edge, and exchange atoms with black P and O₂ molecules. They leave out what the glass itself gained, where undoing the defect shows a gain. An atom's spin or share is that in its Voronoi cell.", "charges_tried": ["+1", "0", "−1"], "site": "3 of 6", "place_angstrom": [5.4, 5.62, 7.05], "bonds_of_the_O_that_was_there_in_r2scan": "Al at 1.77, La at 2.33, La at 2.41, La at 2.51 Å", "the_host_cells_atoms_by_number_of_bonds_in_r2scan": {"Al": {"4": 19, "5": 2}, "La": {"6": 5, "7": 14, "8": 1, "9": 1}, "O": {"3": 23, "4": 38, "5": 2}}, "structure_before_relaxing_made_from_the_r2scan_host": {"lattice_angstrom": [[11.332, 0.289, -0.009], [0.288, 11.696, -0.043], [-0.014, -0.048, 11.391]], "positions_angstrom": {"Al1": [4.22, 6.89, 7.41], "Al2": [6.36, 9.76, 7.39], "Al3": [9.14, 10.61, 2.64], "Al4": [6.61, 5.69, 11.42], "Al5": [6.02, 2.15, 4.17], "Al6": [5.39, 3.03, 1.18], "Al7": [9.27, 9.07, 5.25], "Al8": [6.73, 0.78, 8.24], "Al9": [10.69, 9.24, 0.41], "Al10": [2.46, 10.74, 2.76], "Al11": [7.41, 11.11, 5.25], "Al12": [1.83, 2.21, 9.28], "Al13": [9.64, 5.77, 4.71], "Al14": [2.27, 3.76, 0.57], "Al15": [2.52, 9.67, 0.08], "Al16": [8.37, 2.14, 6.21], "Al17": [7.69, 10.4, 10.29], "Al18": [0.33, 8.42, 3.4], "Al19": [1.83, 5.72, 2.81], "Al20": [10.42, 1.6, 8.35], "Al21": [4.08, 7.48, 1.73], "La22": [7.16, 7.53, 2.71], "La23": [0.74, 7.24, 6.71], "La24": [10.28, 5.28, 1.05], "La25": [4.07, 8.84, 4.82], "La26": [1.41, 10.44, 8.62], "La27": [11.18, 1.09, 0.65], "La28": [5.16, 8.24, 10.09], "La29": [1.58, 6.44, 10.12], "La30": [5.7, 11.02, 2.06], "La31": [7.32, 6.85, 6.57], "La32": [8.86, 7.44, 9.9], "La33": [4.57, 4.0, 8.62], "La34": [3.71, 0.55, 6.22], "La35": [1.33, 3.65, 6.16], "La36": [4.19, 0.34, 10.24], "La37": [10.05, 4.83, 7.87], "La38": [11.36, 0.13, 5.2], "La39": [4.44, 5.01, 4.81], "La40": [2.5, 2.06, 3.14], "La41": [8.19, 2.7, 10.36], "La42": [8.75, 2.63, 3.09], "O43": [0.9, 5.41, 8.15], "O44": [11.14, 5.66, 5.6], "O45": [6.68, 6.4, 9.81], "O46": [0.99, 8.23, 8.74], "O47": [1.59, 5.32, 1.06], "O48": [2.4, 3.65, 10.2], "O49": [7.17, 2.9, 5.22], "O50": [5.68, 11.31, 8.11], "O51": [2.44, 10.52, 6.48], "O52": [1.12, 2.66, 1.25], "O53": [5.78, 10.42, 5.69], "O54": [2.11, 4.34, 3.9], "O55": [7.66, 9.73, 2.36], "O56": [4.38, 2.38, 4.61], "O57": [1.89, 9.23, 3.41], "O58": [7.91, 9.44, 6.34], "O59": [3.21, 10.84, 1.17], "O60": [9.77, 1.91, 5.15], "O61": [5.22, 8.37, 7.45], "O62": [3.37, 9.92, 9.95], "O63": [4.96, 8.77, 2.56], "O64": [3.75, 3.53, 1.46], "O65": [8.91, 7.47, 4.58], "O66": [0.89, 0.22, 2.89], "O67": [9.0, 2.55, 7.82], "O68": [10.5, 9.46, 2.22], "O69": [1.67, 1.52, 5.32], "O70": [3.71, 6.55, 9.04], "O71": [6.22, 3.98, 11.37], "O72": [3.38, 6.54, 3.02], "O73": [3.4, 4.09, 6.66], "O74": [10.83, 7.5, 11.33], "O75": [9.23, 0.47, 2.06], "O76": [9.17, 9.74, -0.37], "O77": [10.13, 1.41, 10.04], "O78": [1.7, 0.75, 10.23], "O79": [11.07, 11.86, 7.42], "O80": [11.04, 9.12, 5.07], "O81": [8.59, 5.1, 5.97], "O82": [5.89, 6.99, 4.61], "O83": [8.08, 6.33, 0.85], "O84": [9.42, 4.93, 10.08], "O85": [7.49, 0.6, 6.64], "O86": [9.46, 3.07, 0.93], "O87": [0.76, 9.86, 11.37], "O88": [0.43, 2.48, 8.23], "O89": [7.25, 9.23, 8.97], "O90": [6.58, 0.5, 3.95], "O91": [6.18, 2.37, 8.69], "O92": [3.1, 7.04, 6.08], "O93": [3.8, 11.29, 3.76], "O94": [7.56, 0.32, 9.71], "O95": [3.06, 8.03, 0.41], "O96": [5.42, 6.73, 0.87], "O97": [9.02, 10.65, 4.44], "O98": [5.25, 1.35, 0.69], "O99": [0.45, 6.73, 3.13], "O100": [9.46, 4.92, 3.2], "O101": [3.29, 1.79, 8.36], "O102": [9.52, 7.13, 7.76], "O103": [6.15, 10.3, -0.23], "O104": [6.32, 3.06, 2.68], "P105": [5.4, 5.62, 7.05]}}, "gap_in_hse06_ev": 5.32, "gap_in_r2scan_ev": 4.25, "levels": [{"charges": "+1/0", "above_valence_edge_in_hse06_ev": 3.56, "below_conduction_edge_in_hse06_ev": 1.77, "above_valence_edge_in_r2scan_ev": 2.62}, {"charges": "0/−1", "above_valence_edge_in_hse06_ev": 2.67, "below_conduction_edge_in_hse06_ev": 2.65, "above_valence_edge_in_r2scan_ev": 1.95}, {"charges": "+1/−1", "above_valence_edge_in_hse06_ev": 3.11, "below_conduction_edge_in_hse06_ev": 2.21, "above_valence_edge_in_r2scan_ev": 2.28}], "vertical_levels": [{"from_charge": "0", "to_charge": "+1", "above_valence_edge_in_hse06_ev": 0.84, "below_conduction_edge_in_hse06_ev": 4.48}, {"from_charge": "0", "to_charge": "−1", "above_valence_edge_in_hse06_ev": 3.64, "below_conduction_edge_in_hse06_ev": 1.68}, {"from_charge": "−1", "to_charge": "0", "above_valence_edge_in_hse06_ev": 1.69, "below_conduction_edge_in_hse06_ev": 3.63}], "u_by_charge_in_hse06_ev": {"0": -0.88}, "states_in_hse06": [{"charge": "+1", "unpaired_electrons": 0, "carriers": "on or beside the defect", "lowest_of_the_charges_tried_at_fermi_levels": "below 3.11 eV", "formation_energy_in_r2scan_ev": 1.61, "correction_included_in_hse06_ev": 0.17, "bonds_of_the_added_P": "O at 1.74, La at 2.96, La at 3.01, La at 3.02, La at 3.19 Å", "new_bonds_between_anions": ["O45–P105 at 1.74 Å"], "other_minima": [{"uncorrected_energy_over_this_in_hse06_ev": 0.2, "unpaired_electrons": 0}], "unpaired_electrons_tried_in_either_method": [0, 2], "starts": {"HSE06": 2, "r²SCAN": 16}, "largest_force_ev_per_angstrom": 0.026, "relaxed_positions_of_atoms_that_moved_over_0.15_angstrom": {"Al1": [4.08, 6.73, 7.28], "Al2": [6.27, 9.59, 7.34], "Al3": [9.15, 10.72, 2.81], "Al4": [6.69, 5.65, 11.66], "Al5": [5.95, 2.11, 4.32], "Al7": [9.35, 8.92, 5.5], "Al8": [6.59, 0.58, 8.27], "Al12": [1.89, 2.37, 9.07], "Al13": [9.9, 5.79, 4.63], "La22": [7.29, 7.7, 2.68], "La27": [11.0, 1.15, 0.76], "La29": [1.47, 6.33, 10.06], "La31": [7.36, 6.73, 6.32], "La32": [9.45, 7.75, 9.42], "La33": [4.7, 4.02, 8.78], "La35": [1.89, 3.89, 6.21], "La37": [10.22, 4.75, 7.76], "La39": [4.68, 4.94, 4.19], "La41": [8.0, 2.47, 10.39], "La42": [8.71, 2.81, 3.18], "O43": [1.31, 5.38, 7.92], "O44": [11.32, 5.59, 5.66], "O45": [6.99, 6.39, 10.07], "O46": [0.56, 8.13, 8.81], "O50": [5.56, 11.09, 8.15], "O53": [5.6, 10.39, 5.71], "O54": [2.26, 4.44, 3.9], "O55": [7.69, 9.92, 2.32], "O56": [4.3, 2.43, 4.77], "O58": [7.7, 9.34, 6.21], "O60": [9.62, 1.83, 5.15], "O61": [5.3, 8.06, 7.35], "O65": [9.02, 7.44, 4.43], "O69": [1.59, 1.67, 5.36], "O70": [3.83, 6.45, 9.0], "O73": [4.48, 5.12, 6.63], "O74": [10.87, 7.62, 11.49], "O75": [9.24, 0.61, 2.27], "O78": [2.02, 0.74, 9.68], "O81": [8.78, 5.1, 5.84], "O82": [6.0, 6.78, 4.41], "O83": [8.09, 6.08, 1.22], "O84": [10.56, 5.66, 9.86], "O86": [9.32, 3.12, 0.85], "O91": [5.83, 2.02, 8.9], "O92": [2.98, 7.3, 6.07], "O97": [9.0, 10.57, 4.59], "O100": [9.89, 4.79, 3.21], "O101": [3.13, 2.52, 7.8], "O102": [9.65, 7.82, 7.02], "O104": [6.17, 3.12, 2.84], "P105": [7.46, 5.23, 8.87]}}, {"charge": "0", "unpaired_electrons": 1, "carriers": "on or beside the defect", "formation_energy_in_r2scan_ev": 4.23, "bonds_of_the_added_P": "La at 2.99, La at 3.07, La at 3.11, La at 3.18, La at 3.26, La at 3.55 Å", "atoms_with_most_spin": [{"atom": "P105", "spin": 0.74}], "unpaired_electrons_tried_in_either_method": [1], "starts": {"HSE06": 1, "r²SCAN": 20}, "largest_force_ev_per_angstrom": 0.042, "relaxed_positions_of_atoms_that_moved_over_0.15_angstrom": {"Al1": [4.17, 6.78, 7.27], "Al3": [9.16, 10.72, 2.84], "Al4": [6.53, 5.48, 12.1], "Al5": [5.95, 2.0, 4.34], "Al6": [5.35, 2.88, 1.25], "Al7": [9.38, 8.93, 5.55], "Al8": [6.65, 0.67, 8.28], "Al9": [10.71, 9.41, 0.5], "Al11": [7.37, 10.98, 5.35], "Al12": [1.92, 2.45, 9.0], "Al13": [9.79, 5.83, 4.67], "Al21": [4.14, 7.48, 1.55], "La22": [7.33, 7.61, 2.73], "La23": [0.79, 7.31, 6.58], "La24": [10.25, 5.52, 0.93], "La25": [4.12, 8.79, 4.68], "La27": [11.0, 1.17, 0.78], "La32": [9.54, 7.87, 9.44], "La33": [4.78, 4.12, 8.84], "La35": [1.84, 3.88, 6.13], "La37": [10.19, 4.82, 7.76], "La39": [4.87, 5.01, 4.1], "La41": [8.06, 2.59, 10.35], "La42": [8.65, 2.88, 3.15], "O43": [1.27, 5.38, 7.88], "O45": [5.27, 6.7, 11.79], "O46": [0.61, 8.16, 8.78], "O50": [5.61, 11.18, 8.17], "O51": [2.3, 10.59, 6.51], "O52": [1.22, 2.5, 1.18], "O53": [5.62, 10.38, 5.75], "O54": [2.28, 4.42, 3.86], "O55": [7.72, 9.88, 2.34], "O56": [4.33, 2.4, 4.81], "O58": [7.75, 9.39, 6.3], "O61": [5.28, 8.18, 7.44], "O63": [5.05, 8.72, 2.42], "O68": [10.54, 9.64, 2.28], "O69": [1.61, 1.67, 5.33], "O71": [6.18, 3.86, 11.48], "O72": [3.45, 6.55, 2.85], "O73": [5.0, 5.3, 6.77], "O74": [10.94, 7.71, 11.47], "O75": [9.23, 0.62, 2.29], "O78": [2.05, 0.8, 9.56], "O83": [8.08, 6.4, 0.65], "O84": [10.58, 5.7, 9.86], "O86": [9.33, 3.2, 0.85], "O87": [0.75, 10.06, 11.37], "O88": [0.38, 2.64, 8.14], "O90": [6.48, 0.36, 4.1], "O91": [5.95, 2.15, 8.85], "O92": [3.06, 7.16, 6.0], "O96": [6.33, 5.45, 2.46], "O97": [9.04, 10.58, 4.62], "O100": [9.62, 5.0, 3.15], "O101": [3.18, 2.66, 7.76], "O102": [9.71, 7.83, 7.05], "O104": [6.18, 2.75, 2.77], "P105": [7.45, 5.57, 9.19]}}, {"charge": "−1", "unpaired_electrons": 0, "lowest_of_the_charges_tried_at_fermi_levels": "above 3.11 eV", "formation_energy_in_r2scan_ev": 6.18, "correction_included_in_hse06_ev": 0.02, "bonds_of_the_added_P": "La at 2.94, La at 2.97, La at 3.04, La at 3.21, La at 3.24, La at 3.44 Å", "unpaired_electrons_tried_in_either_method": [0], "starts": {"HSE06": 1, "r²SCAN": 11}, "largest_force_ev_per_angstrom": 0.049, "relaxed_positions_of_atoms_that_moved_over_0.15_angstrom": {"Al1": [4.11, 6.78, 7.25], "Al3": [9.15, 10.71, 2.83], "Al4": [6.63, 5.53, 11.96], "Al5": [5.94, 1.99, 4.35], "Al7": [9.35, 8.89, 5.56], "Al8": [6.64, 0.65, 8.28], "Al9": [10.7, 9.41, 0.49], "Al11": [7.37, 10.98, 5.34], "Al12": [1.92, 2.45, 9.01], "Al13": [9.8, 5.8, 4.67], "Al21": [4.16, 7.49, 1.53], "La22": [7.33, 7.59, 2.74], "La24": [10.27, 5.51, 0.95], "La25": [4.12, 8.78, 4.67], "La27": [10.98, 1.2, 0.77], "La28": [5.2, 8.16, 9.95], "La31": [7.27, 6.71, 6.48], "La32": [9.45, 7.79, 9.5], "La33": [4.8, 4.14, 8.79], "La35": [1.91, 3.92, 6.15], "La37": [10.17, 4.82, 7.77], "La39": [4.89, 4.99, 4.0], "La41": [8.04, 2.66, 10.31], "La42": [8.63, 2.87, 3.13], "O43": [1.28, 5.39, 7.88], "O44": [11.26, 5.57, 5.64], "O45": [5.33, 6.74, 11.78], "O46": [0.61, 8.17, 8.79], "O50": [5.6, 11.17, 8.16], "O51": [2.25, 10.64, 6.53], "O52": [1.21, 2.52, 1.18], "O53": [5.62, 10.38, 5.74], "O54": [2.29, 4.43, 3.86], "O55": [7.71, 9.89, 2.33], "O56": [4.31, 2.38, 4.81], "O58": [7.73, 9.37, 6.29], "O61": [5.27, 8.16, 7.4], "O63": [5.05, 8.73, 2.42], "O68": [10.53, 9.63, 2.27], "O69": [1.59, 1.69, 5.33], "O71": [6.21, 3.84, 11.49], "O72": [3.46, 6.56, 2.82], "O73": [4.77, 5.25, 6.68], "O74": [10.94, 7.71, 11.47], "O75": [9.23, 0.61, 2.28], "O78": [2.02, 0.8, 9.6], "O83": [8.18, 6.49, 0.79], "O84": [10.61, 5.67, 9.88], "O86": [9.32, 3.2, 0.85], "O87": [0.75, 10.06, 11.37], "O88": [0.38, 2.65, 8.15], "O90": [6.49, 0.36, 4.09], "O91": [5.93, 2.13, 8.85], "O92": [2.99, 7.28, 6.02], "O96": [6.35, 5.45, 2.37], "O97": [9.03, 10.56, 4.62], "O100": [9.68, 4.94, 3.17], "O101": [3.16, 2.61, 7.76], "O102": [9.66, 7.79, 7.07], "O104": [6.16, 2.76, 2.79], "P105": [7.36, 5.59, 9.2]}}]}